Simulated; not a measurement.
{"formula": "NbAs", "space_group": "I4_1md", "property": "surface energy and work function", "of": {"face": "(0 0 1)", "terminations": ["As, with Nb at 0.97 Å beneath it as cut", "Nb, with As at 0.97 Å beneath it as cut"]}, "method": {"name": "r²SCAN on a slab", "program": "our DFT code", "known_error": "In our r²SCAN tests, work functions were 0.2 eV too low on average and up to 0.7 (37 faces of 16 crystals), and five elements' mean surface energies within 21% of measurement; compounds' are untested."}, "notes": ["The surface stress is rough: in our test on one face of a metal, it went from 0.8 to 1.9 N/m with the mesh and the thickness.", "The cut breaks 16.7 Nb–As (2.62 Å) and 16.7 Nb–Nb (3.41 Å) bonds per nm², for the two new faces together.", "The slab's two sides differ, so its energy and stress are their means, and any pair of numbers is in the order of the terminations.", "The slab is bare and stoichiometric. A learned potential (PET-OMat) chose its cut and starting positions, from which r²SCAN relaxed it, with its middle held. A reconstruction may have been missed, and no other thickness was tried."], "caution": "The crystal's structure or ground state is in some doubt; see the notes after the results.", "structure": {"cell": {"a": 3.458, "c": 11.763}, "sites": [["Nb", "4a", 0, 0, 0], ["As", "4a", 0, 0, 0.4178]], "relaxed_in": "r²SCAN", "starting_structure": "a measured one from the Crystallography Open Database", "slab": {"atoms": 12, "thickness_A": 17.6, "surface_cell": {"a": 3.46, "b": 3.46, "gamma": 90.0}}}, "values": {"mean_surface_energy_J_per_m2": 2.12, "work_function_eV": [5.34, 3.94], "mean_tensile_surface_stress_averaged_over_directions_N_per_m": 1.2, "outer_atoms_move_out_from_slab_middle_A": [{"As": 0.06}, {"Nb": -0.17}]}, "ground_state": {"method": "r²SCAN", "program": "our DFT code", "energy_above_hull_meV_per_atom": 0, "magnetic_order": "none"}, "notes_on_the_results": {"notes": ["The remaining notes are on the crystal's structure and ground state.", "Only estimates put some other structures of this formula higher, so one may still be lower. They rest partly on a stored DFT result in ABINIT's r²SCAN, shifted by a fit to the scale of our DFT code's r²SCAN, and partly on a structure that a learned potential relaxed, and DFT didn't.", "The ground state's bands, in r²SCAN, touch or overlap only slightly, and that functional can close a real gap."]}, "run_times": {"this_property": ["The learned potential PET-OMat, first guess at the structure, which DFT may not use (4 atoms): 10 s on 4 vCPUs (AMD EPYC).", "The learned potential PET-OMat, screening and relaxations of candidate slabs, 3 runs (at most 112 atoms): from 26 s (1 face) to 2.4 min (12 faces) on 16 vCPUs, summing to 3.3 min.", "Our DFT code, r²SCAN relaxation in a fixed cell, 4 runs (cell with vacuum): from 92 s (12 atoms, 121 k-points, 6 steps) to 12 min (40 atoms, 36 k-points, 8 steps) on 16 vCPUs (AMD EPYC), summing to 30 min.", "Our DFT code, r²SCAN single point, 5 runs: from 76 s (8 atoms, 1,440 k-points) to 5.6 min (40 atoms, 72 k-points, cell with vacuum) on 16 vCPUs, summing to 12 min.", "Our DFT code, r²SCAN single point, 3 runs (4 atoms): from 57 s (3,072 k-points) to 1.7 min (2,880 k-points) on 4 vCPUs (AMD EPYC), summing to 4.3 min.", "Together these used 12 vCPU-hours.", "These runs were for 4 cuts of its faces together."]}}